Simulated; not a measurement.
{"formula": "CsCdI3", "space_group": "C2/m", "property": "Bader charges", "method": {"name": "r²SCAN+rVV10, with Bader's analysis of the density", "program": "our DFT code", "known_error": "In our tests on over 100 crystals, our DFT code's and VASP's mean charges of an element differed by 0.01 e in the median, and by about 0.3 e at most, in perchlorates, where our DFT code's match a calculation with all the electrons."}, "notes": ["Sites are numbered by element in the order of the structure's list, and are given only where an element's atoms differ by 0.05 e or more.", "A Bader charge is not an oxidation state: in a salt it's usually smaller, and in an alloy it also counts how the atoms share the space.", "Our own script averages the atoms' charges, and gives any maximum of the density on a bond between two like atoms of a non-metal or metalloid to those atoms.", "The values leave out spin–orbit coupling.", "The remaining notes are on the crystal's structure and ground state.", "The gap of a halide in r²SCAN+rVV10 is typically 25 to 35% too narrow, by our tests.", "With spin–orbit coupling a gap in r²SCAN+rVV10 is usually too narrow, so it needn't be nearer the real one than the gap without."], "caution": "The crystal's structure or ground state is in some doubt; see the notes after the results.", "structure": {"cell": {"a": 13.502, "b": 11.326, "c": 5.937, "beta": 89.73}, "sites": [["Cs", "4i", 0.1913, 0, 0.7621], ["Cd", "4g", 0, 0.3318, 0], ["I", "4i", 0.3881, 0, 0.2544], ["I", "8j", 0.1302, 0.2074, 0.2627]], "relaxed_in": "r²SCAN+rVV10", "starting_structure": "a calculated one from the Alexandria database"}, "values": {"mean_charges_e": {"Cs": 0.84, "Cd": 0.81, "I": -0.55}, "charges_of_unlike_sites_e": {"I1": -0.49, "I2": -0.58}, "mean_basin_volumes_Å3": {"Cs": 41.4, "Cd": 22.9, "I": 53.2}}, "ground_state": {"method": "r²SCAN+rVV10", "program": "our DFT code", "energy_above_hull_meV_per_atom": 16, "magnetic_order": "none"}, "notes_on_the_results": {"notes": ["The remaining notes are on the crystal's structure and ground state.", "Another structure of this formula, one built by analogy in space group P6_3/mmc, lies 13 meV per atom below the crystal."]}, "run_times": {"this_property": ["Our DFT code, r²SCAN+rVV10 single point with Bader charges (10 atoms, 96 k-points): 14 s on 16 vCPUs (Intel Xeon)."]}}